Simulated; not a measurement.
{"formula": "Sr2Rh4PdSn3", "space_group": "P-4m2", "property": "electric field gradients and quadrupole couplings", "method": {"name": "r²SCAN", "program": "our DFT code", "known_error": "In our tests on 74 crystals, 83 quadrupole couplings of various elements lay typically 10% from the measured ones, and within 25% four times in five, though small ones can be far off."}, "notes": ["The gradients are for atoms at rest. Vzz is the tensor's principal value of largest size. A coupling is the size of eQVzz/h, for the isotope's tabulated quadrupole moment Q (Stone, IAEA, INDC(NDS)-0833, 2021). A site's number counts its element's sites in the structure's order.", "Spin–orbit coupling is left out, which can move the gradients at and beside Sn. In our tests it moved some heavy elements' by next to nothing, and Bi's in Bi₂Se₃ by over half.", "The gradient at Pd is what is left of large parts that cancel. In our repeats of gradients over 0.3 × 10²¹ V/m² that passed our other checks, our DFT code's and VASP's sizes differed by over a quarter at 3 of 36 sites of Pd and 12 of 55 of Pt."], "caution": "Some of these results are doubtful; see the notes after them.", "values": {"sites": {"Sr": {"Vzz_1e21_V_per_m2": 1.4, "asymmetry": 0.73, "isotope": "87Sr", "quadrupole_coupling_size_MHz": 10.3, "highest_NQR_line_MHz": 1.65}, "Rh1": {"Vzz_1e21_V_per_m2": 3.84, "asymmetry": 0.0}, "Rh2": {"Vzz_1e21_V_per_m2": 3.37, "asymmetry": 0.0}, "Rh3": {"Vzz_1e21_V_per_m2": 5.72, "asymmetry": 0.75}, "Pd": {"Vzz_1e21_V_per_m2": 0.09, "asymmetry": 0.0, "Vzz_axis": "along c", "isotope": "105Pd", "quadrupole_coupling_size_MHz": 1.48, "highest_NQR_line_MHz": 0.444}, "Sn1": {"Vzz_1e21_V_per_m2": -6.04, "asymmetry": 0.0}, "Sn2": {"Vzz_1e21_V_per_m2": -9.06, "asymmetry": 0.03}}}, "structure": {"cell": {"a": 4.424, "c": 10.941}, "sites": [["Sr", "2g", 0, 0.5, 0.2546], ["Rh", "1a", 0, 0, 0], ["Rh", "1b", 0.5, 0.5, 0], ["Rh", "2g", 0, 0.5, 0.6336], ["Pd", "1c", 0.5, 0.5, 0.5], ["Sn", "1d", 0, 0, 0.5], ["Sn", "2g", 0, 0.5, 0.8728]], "relaxed_in": "r²SCAN", "starting_structure": "a calculated one from the Alexandria database"}, "ground_state": {"method": "r²SCAN", "program": "our DFT code", "energy_above_hull_meV_per_atom": 45, "magnetic_order": "none"}, "notes_on_the_results": {"notes": ["At Pd, a coarser mesh of k-points changes the gradient by 35%.", "By Löwdin's projections, Pd's d orbitals hold 9.30 electrons, and dxy + dx²−y² − (dxz + dyz)/2 − dz² is −0.02, with z along the axis of Vzz. These counts move charge from anions to cations, so they compare only between sites with like neighbours, and to about 0.03 electron. A positive imbalance makes Vzz more positive, but uneven p orbitals, which aren't counted, often outweigh it.", "At Sr, Rh1, Rh2, Rh3, Sn1 and Sn2, a coarser mesh of k-points may change the gradient by up to a quarter, or by 0.04 × 10²¹ V/m² where it is small."]}, "run_times": {"this_property": ["Our DFT code, r²SCAN single point with electric field gradients (10 atoms, 1,960 k-points): 35 s on 16 vCPUs (AMD EPYC).", "Our DFT code, r²SCAN single point with electric field gradients (10 atoms, 800 k-points): 67 s on 4 vCPUs (AMD EPYC).", "Our DFT code, r²SCAN single point (10 atoms, 384 k-points): 51 s on 4 vCPUs (AMD EPYC).", "Together these used 17 vCPU-minutes."]}}